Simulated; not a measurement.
{"formula": "Ca4Cu3Sb8", "space_group": "P-4m2", "property": "optical response and colour of a metal", "method": {"name": "r²SCAN+rVV10", "program": "dft", "known_error": "In our tests on 21 metals, its reflectance near 633 nm missed the measured one by 4 percentage points in the median, but by 19 to 28 in copper, TiN and AuAl₂, and in an earlier test by 38 in VN."}, "notes": ["The spectrum is that of independent particles, without local fields or spin–orbit coupling. The free electrons' damping isn't calculated, but taken as 0.1 eV. The transitions between bands are smeared by 0.1 eV, and their lifetimes, which would smooth peaks and dips, are left out.", "A reflectance is a flat surface's at normal incidence, and the colour is that of its mirror reflection in daylight. They and ε are means over polarisations. The film is free-standing and has that mean ε, and the sunlight is AM1.5G. The sphere is far smaller than the wavelength, and a value for a range is a mean over photon energy. The dip is the lowest clear local minimum from 390 to 750 nm, and its place is only rough.", "r²SCAN+rVV10 puts the filled d bands of Cu too high, so any transitions from them begin too low, in a true metal by some tenths of an eV.", "The lowest plasmon is taken as the first energy at which ε₁ rises through zero with an ε₂ under 2, or under 5 if that zero is sharp. The strongest peak of energy loss can lie far higher."], "structure": {"cell": {"a": 4.333, "c": 19.914}, "sites": [["Ca", "2g", 0, 0.5, 0.1232], ["Ca", "2g", 0, 0.5, 0.6178], ["Cu", "1a", 0, 0, 0], ["Cu", "1b", 0.5, 0.5, 0], ["Cu", "1c", 0.5, 0.5, 0.5], ["Sb", "2e", 0, 0, 0.2514], ["Sb", "2f", 0.5, 0.5, 0.2539], ["Sb", "2g", 0, 0.5, 0.4367], ["Sb", "2g", 0, 0.5, 0.927]], "relaxed_in": "r²SCAN+rVV10", "starting_structure": "a calculated one from the Alexandria database"}, "values": {"unscreened_plasma_energy_of_free_electrons_eV": 4.44, "least_unscreened_plasma_energy_over_polarisations_eV": 1.76, "polarisation_of_plasmon_and_onset": "across c", "lowest_plasmon_eV": 2.76, "interband_onset_eV": null, "width_of_clear_window_above_plasmon_eV": 0.0, "reflectance_percent": {"450 nm": 26, "550 nm": 55, "633 nm": 65, "650 nm": 66}, "permittivity_at_633_nm": {"ε1": -7.0, "ε2": 6.5}, "dip_in_reflectance": {"wavelength_nm": 440, "reflectance_percent": 23}, "interband_ε2": {"0.5 eV": 68, "0.75 eV": 40, "1 eV": 22, "1.25 eV": 14, "1.5 eV": 7.5, "2 eV": 6.0, "3 eV": 5.6, "5 eV": 7.2}, "plasmonic_quality_−ε1/ε2_at_633_nm": 1.1, "colour_CIELAB": {"L*": 78, "a*": 1, "b*": 29, "C*": 29}, "sunlight_absorbed_by_an_opaque_piece_percent": 36, "daylight_through_a_10_nm_film_percent": 57, "width_of_hyperbolic_range_eV": 0.0, "absorption_of_a_small_sphere_in_water_um2_per_um3": {"400 to 700 nm": 28, "700 to 1350 nm": 5.5}, "mean_interband_ε2_from_800_to_2500_nm": 27}, "ground_state": {"method": "r²SCAN+rVV10", "program": "dft", "energy_above_hull_meV_per_atom": 60, "magnetic_order": "none"}, "notes_on_the_results": {"notes": ["The free electrons' plasma energy is 4.44 eV (5.3 across c and 1.8 along c). The plasmon is given for light polarised across c, where the crystal conducts best. With the transitions between bands, the lowest plasmon lies at 2.76 eV, where that polarisation's ε₁ rises through zero and ε₂, with the free electrons' part, is 3.6. With such a loss a zero counts only if its width is under a fifth of its energy, and this one's width is 0.38 eV. By axis, the lowest plasmons are: 2.76 eV across c and none under 8 eV (a zero at 1.59 eV is too damped) along c.", "Up to 8 eV, the mean ε₂ of the transitions between bands has a local peak of 13 at 3.8 eV. For light polarised across c, the ε₂ of the transitions between bands is already over 1 at 0.3 eV, the lowest energy that is looked at, so no onset is given. It is over 1 at the plasmon, so no clear window, in which it would stay under 1, opens there.", "At 633 nm, by axis, ε is −11 + 5.4i across c and 0.97 + 8.9i along c. Depending on the polarisation, it reflects 79% across c and 38% along c, a contrast of 41 points.", "Between 0.5 and 5 eV, a small sphere of it in water absorbs with its most prominent peak at 2.43 eV, where its cross-section for each volume is 47 μm² per μm³ and ε is −3.6 + 4.2i for the polarisation that absorbs most. By 5 eV that cross-section has risen further, to 75. The sphere's plasmon needs ε₁ near −3.5 and a small ε₂.", "From 1.60 eV to 2.76 eV, ε₁ is negative for one polarisation and positive for another, and that is the widest of several such stretches. But to count as hyperbolic it has to be larger in size than ε₂ in both, and no such range is 0.05 eV wide. Within that stretch it comes nearest at 2.47 eV, where ε is −3.1 + 4.3i across c and 3.6 + 5.1i along c."]}, "run_times": {"this_property": ["r²SCAN+rVV10 single point with independent-particle optics (15 atoms, 196 k-points, 98-point k-mesh for the optics, 235 bands, k·p interpolation between the k-points): 87 s on 16 vCPUs (Intel Xeon)."]}}